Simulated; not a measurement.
{"formula": "Sc3OsC4", "space_group": "C2/m", "property": "electric field gradients and quadrupole couplings", "method": {"name": "r²SCAN", "program": "dft", "known_error": "These runs use's own PAW data, which differ from the ground state's."}, "notes": ["The gradients are for atoms at rest. Vzz is the tensor's principal value of largest size. A coupling is the size of eQVzz/h, for the isotope's tabulated quadrupole moment Q (Stone, IAEA, INDC(NDS)-0833, 2021). A site's number counts its element's sites in the structure's order.", "Spin–orbit coupling is left out, which can move the gradients at and beside Os. In our tests it moved some heavy elements' by next to nothing, and Bi's in Bi₂Se₃ by over half.", "We haven't compared a gradient at Os with measurement, so the known error doesn't cover it."], "caution": "Some of these results are doubtful; see the notes after them.", "structure": {"cell": {"a": 12.795, "b": 4.465, "c": 6.703, "beta": 105.2}, "sites": [["Sc", "2a", 0, 0, 0], ["Sc", "2c", 0, 0, 0.5], ["Sc", "4i", 0.3079, 0, 0.4036], ["Sc", "4i", 0.3104, 0, 0.9056], ["Os", "4i", 0.4996, 0, 0.2648], ["C", "8j", 0.1276, 0.1613, 0.3151], ["C", "8j", 0.1287, 0.1608, 0.813]], "relaxed_in": "r²SCAN", "starting_structure": "a measured one from the Crystallography Open Database"}, "values": {"sites": {"Sc1": {"Vzz_1e21_V_per_m2": -3.11, "asymmetry": 0.7, "isotope": "45Sc", "quadrupole_coupling_size_MHz": 16.5, "highest_NQR_line_MHz": 3.35}, "Sc2": {"Vzz_1e21_V_per_m2": -4.9, "asymmetry": 0.53, "isotope": "45Sc", "quadrupole_coupling_size_MHz": 26.0, "highest_NQR_line_MHz": 5.41}, "Sc3": {"Vzz_1e21_V_per_m2": -3.58, "asymmetry": 0.69, "isotope": "45Sc", "quadrupole_coupling_size_MHz": 19.0, "highest_NQR_line_MHz": 3.87}, "Sc4": {"Vzz_1e21_V_per_m2": -2.08, "asymmetry": 0.89, "isotope": "45Sc", "quadrupole_coupling_size_MHz": 11.1, "highest_NQR_line_MHz": 2.18}, "Os": {"Vzz_1e21_V_per_m2": 39.4, "asymmetry": 0.24, "Vzz_axis": "along c", "isotope": "189Os", "quadrupole_coupling_size_MHz": 820, "highest_NQR_line_MHz": 414}, "C1": {"Vzz_1e21_V_per_m2": 2.17, "asymmetry": 0.57}, "C2": {"Vzz_1e21_V_per_m2": 2.2, "asymmetry": 0.58}}}, "ground_state": {"method": "r²SCAN", "program": "dft", "energy_above_hull_meV_per_atom": 0, "magnetic_order": "none"}, "notes_on_the_results": {"notes": ["By Löwdin's projections in the DFT code, Os's d orbitals hold 6.86 electrons, and dxy + dx²−y² − (dxz + dyz)/2 − dz² is −0.05, with z along the axis of Vzz. These counts move charge from anions to cations, so they compare only between sites with like neighbours, and to about 0.03 electron. A positive imbalance makes Vzz more positive, but uneven p orbitals, which aren't counted, often outweigh it.", "At Sc1, Sc2, Sc3, Sc4, C1 and C2, a coarser mesh of k-points may change the gradient by up to a quarter, or by 0.04 × 10²¹ V/m² where it is small.", "Where the asymmetry is near 1, Vzz's sign and axis say little."]}, "run_times": {"this_property": ["r²SCAN single point with electric field gradients (16 atoms, 1,024 k-points): 2.8 min on 4 vCPUs (Intel Xeon).", "r²SCAN single point with electric field gradients on a coarser k-mesh as a check (16 atoms, 576 k-points): 49 s on 4 vCPUs (Intel Xeon).", "r²SCAN single point (16 atoms, 576 k-points): 19 s on 16 vCPUs (AMD EPYC).", "Together these used 20 vCPU-minutes."]}}